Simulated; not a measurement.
{"formula": "BaIrO3", "space_group": "Pm-3m", "property": "relaxed structure and ground state", "method": {"name": "HSEsol", "program": "dft", "in_general": "The crystal is relaxed with density functional theory in a plane-wave PAW code, using HSEsol, a hybrid of PBEsol with a quarter of exact exchange at short range, with spin. DFT starts from a learned potential's guess (PET-MAD or PET-OMat) where that lies near the starting structure, and from the starting structure too where the guess goes far. A few collinear magnetic orders are tried wherever a moment survives, and the relaxation keeps the starting symmetry unless such an order lowers it. All this is at 0 K, for perfectly ordered crystals, without zero-point energy, spin–orbit coupling, a Hubbard U or long-range dispersion forces. Here r²SCAN relaxes each crystal first and searches its magnetic orders. HSEsol then relaxes it again on a coarser k-mesh, and its energy is corrected to the usual mesh by the change that r²SCAN shows between the two. In HSE06, where we tested it, that leaves an error of about 2 meV per atom in an insulator, and up to 20 in a metal. Where both functionals give a crystal no moments and a gap of over 0.15 eV, and r²SCAN shows that the coarser mesh displaces its structure, that is corrected in the same way.", "caveats": ["HSEsol keeps HSE06's screening length, which HSE06's authors chose partly by its agreement with 13 solids' measured band gaps."]}, "values": {"volume_Å3_per_atom": 12.54, "density_g_per_cm3": 10.0, "formation_energy_eV_per_atom": -1.614, "band_gap_eV": 0.0, "magnetic_order": "ferromagnetic", "net_spin_moment_μB_per_formula_unit": 1.0, "largest_atomic_spin_moment_μB": 0.46}, "structure": {"cell": {"a": 3.973}, "sites": [["Ba", "1a", 0, 0, 0], ["Ir", "1b", 0.5, 0.5, 0.5], ["O", "3c", 0, 0.5, 0.5]], "relaxed_in": "HSEsol", "starting_structure": "a calculated one from the Materials Project", "before_relaxation": {"space_group": "Pm-3m", "cell": {"a": 4.077}, "sites": [["Ba", "1a", 0, 0, 0], ["Ir", "1b", 0.5, 0.5, 0.5], ["O", "3c", 0, 0.5, 0.5]]}}, "notes_on_the_results": {"notes": ["Relaxed BaIrO₃: space group Pm-3m, 5 atoms in the primitive cell, 12.54 Å³ per atom, 10.00 g/cm³", "Neighbours: Ba has 12 O at 2.81 Å [BaO₁₂ cuboctahedron]. Ir has 6 O at 1.99 Å [IrO₆ octahedron]. O has 2 Ir at 1.99 Å (180° apart) and 4 Ba at 2.81 Å. The shortest Ba–Ir distance is 3.44 Å, Ba–Ba 3.97 Å and Ir–Ir 3.97 Å.", "Formation energy: −1.614 eV per atom, from bcc Ba (space group Im-3m), fcc Ir (space group Fm-3m) and O₂ molecules.", "Magnetism: ferromagnetic, with a net moment of 1.00 μB per formula unit (μ₀M = 0.186 T). The pairs that O bridges at over 140° are Ir–O–Ir at 3.97 Å (180°). The moments within atomic spheres, whose radii are about 0.4 of each atom's shortest bond and so grow with it, are Ir 0.46; O 0.14 and 0.08 μB. r²SCAN searched the magnetic orders from nine collinear starts, and its best with opposed spins was then relaxed in HSEsol too. In HSEsol that lies 3.9 meV per Ir above parallel spins, give or take 250 on these k-meshes, which is too little to rank them. In r²SCAN itself, the best order with opposed spins lies 3.9 meV per Ir below parallel spins.", "This state strains the crystal by up to 0.8%, which is averaged out in the structure above. Before that averaging, Ir has 6 O (4 at 1.98 and 2 at 2.00 Å).", "HSEsol began from r²SCAN's result, and ran on a coarser k-mesh. r²SCAN doesn't end in one state on that mesh and on the usual one, so it can't correct the energy for that mesh, which may leave it off by up to 50 meV per atom.", "r²SCAN had relaxed the crystal to 13.05 Å³ per atom.", "Band gap (HSEsol): none, so it is a metal."]}, "run_times": {"this_calculation": ["The learned potential PET-MAD, first guess at the structure, which DFT may not use (5 atoms): 11 s on 4 vCPUs (AMD EPYC).", "r²SCAN single point, 35 runs: from 3 s (5 atoms, 7×7×7 k-mesh, light settings) to 23 s (10 atoms, 726 k-points, spin-polarised) on 4 vCPUs, summing to 5.2 min.", "r²SCAN single point, 3 runs (10 atoms, spin-polarised): from 8 s (864 k-points) to 13 s (810 k-points) on 16 vCPUs (AMD EPYC), summing to 30 s.", "r²SCAN relaxation (5 atoms, 9×9×9 k-mesh, spin-polarised, 4 steps): 12 s on 4 vCPUs (Intel Xeon).", "r²SCAN relaxation, 2 runs (10 atoms, spin-polarised): 7 s (294 k-points, 5 steps) and 12 s (864 k-points, 4 steps) on 16 vCPUs (AMD EPYC).", "r²SCAN+U single point, 18 runs: from 4 s (5 atoms, 7×7×7 k-mesh, light settings) to 9 s (5 atoms, 1,372 k-points, spin-polarised) on 4 vCPUs, summing to 1.9 min.", "r²SCAN+U single point, 2 runs (spin-polarised): 7 s (10 atoms, 864 k-points) and 9 s (20 atoms, 128 k-points, light settings) on 16 vCPUs (AMD EPYC).", "r²SCAN+U search for the lowest filling of the orbitals, 2 runs (spin-polarised, light settings): 5 s (10 atoms, 18 k-points) and 31 s (5 atoms, 54 k-points) on 4 vCPUs (Intel Xeon).", "r²SCAN+U single point (5 atoms, 7×7×7 k-mesh, spin-polarised, light settings): 3 s on 4 vCPUs (Intel Xeon).", "HSEsol single point, 5 runs: from 11 s (5 atoms, 256 k-points) to 8.2 min (10 atoms, 128 k-points, spin-polarised) on 16 vCPUs, summing to 11 min.", "PBEsol+U single point, 11 runs: from 4 s (5 atoms, 54 k-points) to 7 s (10 atoms, 18 k-points, spin-polarised) on 4 vCPUs (Intel Xeon), summing to 64 s.", "PBEsol+U search for the lowest filling of the orbitals, 2 runs (10 atoms, 18 k-points, spin-polarised, light settings): 22 to 65 s each on 4 vCPUs (Intel Xeon).", "HSEsol single point, with its SCF unconverged, 2 runs (10 atoms, 128 k-points, spin-polarised): 30 s to 1.7 min each on 16 vCPUs.", "HSEsol relaxation, 3 runs: from 2.1 min (5 atoms, 256 k-points, 5 steps) to 8.6 min (10 atoms, 128 k-points, spin-polarised, 5 steps) on 16 vCPUs, summing to 15 min.", "Together these used 8.7 vCPU-hours."]}}